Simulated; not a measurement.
{"formula": "Mg2AgAu5", "space_group": "Pbam", "property": "plasma frequency and Fermi velocity", "method": {"name": "r²SCAN", "program": "The DFT code and BoltzTraP2 26.3.1", "known_error": "In our tests on 28 metals, its plasma frequencies missed the measured ones by 13% in the median and were mostly too high, most of all in the magnets Fe and FeSn, at 1.7 and 2.6 times the measured."}, "notes": ["BoltzTraP2 interpolated the bands from 16928 irreducible k-points. The sums over the Fermi surface are at 300 K, without spin–orbit coupling. The plasma frequency is Drude's, unscreened. All electrons are taken to have one mean free path λ, which isn't calculated. Correlations that make electrons heavier are left out."], "values": {"plasma_frequency_eV": 7.22, "rms_fermi_velocity_1e5_m_per_s": 11.0, "resistivity_times_mean_free_path_1e-16_ohm_m2": 10.8, "lowest_plasma_frequency_eV": 7.12, "highest_plasma_frequency_eV": 7.38, "resistivity_times_mean_free_path_along_best_axis_1e-16_ohm_m2": 10.4, "resistivity_times_mean_free_path_along_worst_axis_1e-16_ohm_m2": 11.1}, "structure": {"cell": {"a": 5.767, "b": 11.565, "c": 4.152}, "sites": [["Mg", "4g", 0.2379, 0.3709, 0], ["Ag", "2b", 0, 0, 0.5], ["Au", "2d", 0, 0.5, 0.5], ["Au", "4g", 0.2388, 0.1208, 0], ["Au", "4h", 0.0084, 0.7507, 0.5]], "relaxed_in": "r²SCAN", "starting_structure": "a calculated one from the Alexandria database"}, "ground_state": {"method": "r²SCAN", "program": "dft", "energy_above_hull_meV_per_atom": 16, "magnetic_order": "none"}, "notes_on_the_results": {"notes": ["The plasma frequency is 7.38 eV along c, 7.16 along a and 7.12 along b, with a root mean square of 7.22. On their own k-mesh, these sums have 0.29 states per eV and atom at the Fermi level.", "The resistivity times λ is 10.4 × 10⁻¹⁶ Ω m² along c, 10.8 along a and 11.1 along b, with a harmonic mean of 10.8."]}, "run_times": {"this_property": ["r²SCAN single point with band energies, 52 runs (16 atoms, 180 k-points): from 13 s (bands at 56 k-points) to 66 s (bands at 627 k-points) on 16 vCPUs, summing to 34 min.", "BoltzTraP2, band interpolation and Boltzmann transport, 5 runs (16 atoms): from 12 s (7 bands, 56 irreducible k-points) to 46 s (10 bands, 2,304 irreducible k-points) on 4 vCPUs (AMD EPYC), summing to 2.2 min.", "BoltzTraP2, band interpolation and Boltzmann transport, 2 runs (16 atoms, 10 bands): 2.2 min (6,182 irreducible k-points) and 19 min (16,928 irreducible k-points) on 32 vCPUs (Intel Xeon).", "Together these used 21 vCPU-hours."]}}